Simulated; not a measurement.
{"formula": "NaBi(CO3)2", "space_group": "C2/c", "property": "electric field gradients and quadrupole couplings", "method": {"name": "r²SCAN", "program": "dft", "known_error": "In our tests on 74 crystals, 83 quadrupole couplings of various elements lay typically 10% from the measured ones, and within 25% four times in five, though small ones can be far off."}, "notes": ["The gradients are for atoms at rest. Vzz is the tensor's principal value of largest size. A coupling is the size of eQVzz/h, for the isotope's tabulated quadrupole moment Q (Stone, IAEA, INDC(NDS)-0833, 2021, and for Bi arXiv:2503.19488). A site's number counts its element's sites in the structure's order. The gradients are calculated with harder PAW data than usual, which can change the gradients at elements other than Bi by about a tenth.", "Spin–orbit coupling is left out, which can move the gradients at and beside Bi. In our tests it moved some heavy elements' by next to nothing, and Bi's in Bi₂Se₃ by over half.", "The remaining notes are on the crystal's structure and ground state.", "With spin–orbit coupling a gap in r²SCAN is usually too narrow, so it needn't be nearer the real one than the gap without."], "caution": "Some of these results are doubtful; see the notes after them.", "structure": {"cell": {"a": 8.91, "b": 9.241, "c": 6.335, "beta": 108.29}, "sites": [["Na", "4e", 0, 0.0962, 0.25], ["Bi", "4e", 0, 0.6544, 0.25], ["C", "8f", 0.236, 0.381, 0.1946], ["O", "8f", 0.1258, 0.1467, 0.6667], ["O", "8f", 0.1387, 0.2763, 0.116], ["O", "8f", 0.1998, 0.4894, 0.6287]], "relaxed_in": "r²SCAN", "starting_structure": "a calculated one from the Alexandria database"}, "values": {"sites": {"Na": {"Vzz_1e21_V_per_m2": 0.49, "asymmetry": 0.52, "isotope": "23Na", "quadrupole_coupling_size_MHz": 1.24, "highest_NQR_line_MHz": 0.647}, "Bi": {"Vzz_1e21_V_per_m2": 19.8, "asymmetry": 0.62, "Vzz_axis": "along a", "isotope": "209Bi", "quadrupole_coupling_size_MHz": 202, "highest_NQR_line_MHz": 32.6}, "C": {"Vzz_1e21_V_per_m2": 3.96, "asymmetry": 0.15}, "O1": {"Vzz_1e21_V_per_m2": 11.6, "asymmetry": 0.84, "isotope": "17O", "quadrupole_coupling_size_MHz": 7.17, "highest_NQR_line_MHz": 1.95}, "O2": {"Vzz_1e21_V_per_m2": 11.1, "asymmetry": 0.92, "isotope": "17O", "quadrupole_coupling_size_MHz": 6.9, "highest_NQR_line_MHz": 1.85}, "O3": {"Vzz_1e21_V_per_m2": -12.4, "asymmetry": 0.8, "isotope": "17O", "quadrupole_coupling_size_MHz": 7.67, "highest_NQR_line_MHz": 2.09}}}, "ground_state": {"method": "r²SCAN", "program": "dft", "energy_above_hull_meV_per_atom": 21, "magnetic_order": "none"}, "notes_on_the_results": {"notes": ["By Löwdin's projections, Bi's p orbital along the axis of Vzz holds 0.45 electrons, and the two across it 0.49 each on average. These counts move charge from anions to cations, so they compare only between sites with like neighbours, and to about 0.03 electron. In our tests an imbalance of under 0.2 electron followed the gradient poorly.", "Where the asymmetry is near 1, Vzz's sign and axis say little.", "The remaining notes are on the crystal's structure and ground state.", "The crystal's relaxation moved far from the starting structure.", "The crystal lies 21 meV per atom above another structure of this formula, one from our own calculations in space group P2_1.", "Without spin–orbit coupling, a wide gap in r²SCAN of an oxide of Bi is typically within about 10% of the measured edge of absorption."]}, "run_times": {"this_property": ["r²SCAN single point with electric field gradients (20 atoms, 160 k-points, 800 eV cutoff): 23 s on 16 vCPUs (Intel Xeon).", "r²SCAN single point (20 atoms, 160 k-points): 15 s on 16 vCPUs (Intel Xeon).", "Together these used 10 vCPU-minutes."]}}